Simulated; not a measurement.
{"step": "WO* → W* + O*", "face": "W(110)", "about": "Part of a network of reactions for the thermal atomic layer deposition of W on itself. The slab was cut from the crystal at rev-vdW-DF2's lattice (a = 3.172 Å), and is 6.7 Å thick, with its lowest 50% of atoms held. In rev-vdW-DF2's tests of this slab with Cl, CO and an adatom, a finer k-mesh than the energies' moved an energy of adsorption by up to 0.04 eV (2.1%), a wider cell (where the site was the same) by 0.010 eV (0.5%), and more held layers by 0.02 eV (0.8%), where the percentages are of those energies' mean size.", "method": "Plane-wave PAW DFT in our DFT code. rev-vdW-DF2 made the structures and vibrations, from starts that learned potentials proposed, and r²SCAN+rVV10, optB88-vdW and RPBE are single points on those structures. optB88-vdW is close kin to rev-vdW-DF2, so their agreement shows little, and RPBE has no dispersion, so it binds large fragments too weakly. A star marks what is adsorbed. Each fragment is alone in its cell on a clean face, where a film that grows is crowded and rough. Energies are electronic, with no zero-point energy unless they say so. The slab is W64, with its lowest 32 atoms held, in a cell of 1.14 nm² by 22.5 Å, with a dipole correction. Its k-mesh is 3×3 for structures and 3×3 for energies, which are extrapolated from a Gaussian smearing of 0.2 eV. Each energy had a search for lower electronic states. rev-vdW-DF2's also tested for a magnet, and the other methods have spin only where it found one. Wavenumbers are with the slab held still, so by the reduced mass the stretch of a bond to one of its atoms is too low, by up to about half where that atom is much the lighter. Reactants and products are each at their lowest found, and apart, from runs that aren't among those timed here. Atoms count as bonded within 1.22 times the sum of their covalent radii plus 0.1 Å, and hollows of different stacking aren't told apart.", "search": "The learned potential PET-MAD began 18 scans and 40 guesses with the bonds half made, and refined the lowest, which it also tried at 24 other places. Another learned potential climbed from 32 copies of the lowest tops. DFT tried 2 of the lowest paths, and a lower one may exist. Moves between sites and conformers are taken to be faster than the step. One calculator jumped between all these structures, which is the likely cause of any warning on its trajectory's energy.", "known_errors": ["Against 15 barriers of small molecules on Ru, Rh, Ir and NiAl, derived from measurements (three are those of functionals that match molecular beams, one of them RPBE), the mean absolute error was 0.41 eV (46% of the mean size) in rev-vdW-DF2, 0.50 (55%) in r²SCAN+rVV10, 0.35 (39%) in optB88-vdW and 0.16 (18%) in RPBE. On average rev-vdW-DF2 put the 7 from the gas 0.56 eV (77%) too low, the 5 splittings on the surface 0.29 eV (31%) too low and the 3 recombinations 0.28 eV (22%) too high. In rev-vdW-DF2, 29 differences between them of over 0.2 eV (0.87 on average) were 58% off, and 86% had the right sign. So rev-vdW-DF2 missed our pass mark (0.2 eV and 25%, with differences under 50% off and 85% right in sign). RPBE met it. Trends between faces are barely tested. No measured case had a halogen, a precursor or a large ligand, or was on Mo or a silicide.", "In all 26 whole reactions that were checked against tabulated enthalpies (of metal halides, carbonyls and RuO₄), all four methods put the way from the gaseous precursor to the film too far uphill, by a mean 1.6 to 1.9 eV a molecule (47% to 57% of the mean size). Their spread doesn't show this error, and how it's shared among the steps is unknown.", "A random 162 steps were searched again on PET-MAD alone, about three times as hard and from another seed. In rev-vdW-DF2 its top was over 0.1 eV lower (about 14% of a typical barrier) in 24, and that much higher in 11. Only 10 of the lower ones were converged saddles that lead to the products, and those were at most 0.5 eV lower.", "As a test of the program alone, VASP made r²SCAN+rVV10 single points on the same structures for 1099 steps of smaller fragments without spin. Its barriers differed from our DFT code's by a mean 0.004 eV (0.6% of their mean size), and by at most 0.03."], "outcome": "The top is a saddle that was converged on DFT's forces, with a negative curvature along its mode. DFT relaxations from its two sides gave the structures before and after it. Those could stop at 0.05 eV/Å, so either may be a shelf and no true minimum.", "top_above_the_reactants_eV": {"r²SCAN+rVV10": 0.72, "RPBE": 0.95}, "reaction_energy_eV": {"rev-vdW-DF2": -0.54, "r²SCAN+rVV10": -0.68, "optB88-vdW": -0.51, "RPBE": -0.43, "range": "0.25 eV, 46% of their mean size (0.17 eV without RPBE)", "signs": "agree"}, "rates": {"about": "By transition-state theory, at kT/h over the highest in free energy of the top and the two sides, with no tunnelling, diffusion or count of equivalent paths. Where two fragments meet, a constant is per site, and is to be multiplied by both coverages. The adsorbate's atoms vibrate harmonically on a rigid slab, with imaginary modes and those under 50 cm⁻¹ raised to that, which understates the entropy of what is loosely bound.", "°C": [200, 300, 400], "forward": {"rev-vdW-DF2_zero_point_change_to_the_top_eV": -0.02, "rev-vdW-DF2_prefactor_over_the_top_at_300_°C_per_s": "2.8e+12", "log10_rate_constant_per_s": {"rev-vdW-DF2": [4.3, 5.7, 6.7], "r²SCAN+rVV10": [4.9, 6.3, 7.2], "optB88-vdW": [4.2, 5.7, 6.7], "RPBE": [2.5, 4.3, 5.5], "range": [2.4, 2.0, 1.7], "range_without_RPBE": [0.7, 0.6, 0.5]}}, "backward": {"rev-vdW-DF2_zero_point_change_to_the_top_eV": -0.01, "rev-vdW-DF2_prefactor_over_the_top_at_300_°C_per_s": "2.2e+12", "log10_rate_constant_per_s": {"rev-vdW-DF2": [-1.6, 0.8, 2.6], "r²SCAN+rVV10": [-2.5, 0.1, 1.9], "optB88-vdW": [-1.4, 1.0, 2.7], "RPBE": [-2.3, 0.3, 2.1], "range": [1.1, 0.9, 0.8], "range_without_RPBE": [1.1, 0.9, 0.8]}}}, "in_rev-vdW-DF2": {"apart": {"WO*": "W to 4 W; O to 1 W", "W*": "W to 4 W", "O*": "O to 3 W"}, "along_the_path": {"before": {"eV_against_the_top_on_the_structures_mesh": -0.44, "parting_W1–O2_Å": 1.98, "bonded": "W to 4 W; O to 2 W"}, "top": {"eV_against_the_top_on_the_structures_mesh": 0.0, "parting_W1–O2_Å": 2.03, "bonded": "W to 4 W; O to 3 W"}, "after": {"eV_against_the_top_on_the_structures_mesh": -1.23, "parting_W1–O2_Å": 3.61, "bonded": "W to 4 W; O to 3 W"}}, "at_the_top": {"bonds_to_the_slab_Å": {"W1–W(s)": [2.43, 2.43, 3.15, 3.18], "O2–W(s)": [2.14, 2.14, 2.46]}, "own_bonds_Å": {"W1–O2": 2.03}, "bader_charge_e": -0.85, "bader_charges_e": {"W1": 0.28, "O2": -1.13}, "work_function_eV": {"clean": 5.02, "with_it": 4.6}, "d_band_centre_of_the_bonded_atoms_when_clean_eV": 0.0, "largest_move_of_a_slab_atom_Å": 0.13, "wavenumbers_cm-1": "39i 107 184 211 369 431", "structure_Å": "W1 0.00 0.00 1.91; O2 -0.94 1.76 1.50; W(s) -0.43 -2.57 0.08; W(s) -1.46 -0.10 -0.03; W(s) 1.49 -0.03 -0.01; W(s) 0.48 2.53 0.09; W(s) -2.31 2.57 0.07"}}, "run_times": ["a search for a fragment's poses with the learned potential PET-MAD (66 atoms): 97 s on 16 vCPUs (Intel Xeon).", "a search for a step's saddles with the learned potential PET-MAD (66 atoms): 429 s on 16 vCPUs (Intel Xeon).", "rev-vdW-DF2 search for a saddle and its ends in our DFT code, with the learned potential PET-MAD choosing the steps (66 atoms): 1,473 s on 16 vCPUs (AMD EPYC).", "rev-vdW-DF2 relaxation of a slab in our DFT code (64 atoms): 78 s on 16 vCPUs (Intel Xeon).", "rev-vdW-DF2 single point on a slab in our DFT code, with a search for lower electronic states, 3 runs (64 to 66 atoms): 35 to 507 s each on 16 vCPUs (AMD EPYC, Intel Xeon).", "r²SCAN+rVV10 single point on a slab in our DFT code, with a search for lower electronic states, 2 runs (64 to 66 atoms): 187 to 196 s each on 16 vCPUs (AMD EPYC, Intel Xeon).", "optB88-vdW single point on a slab in our DFT code, with a search for lower electronic states, 2 runs (64 to 66 atoms): 42 to 75 s each on 16 vCPUs (AMD EPYC).", "RPBE single point on a slab in our DFT code, with a search for lower electronic states, 2 runs (64 to 66 atoms): 36 to 42 s each on 16 vCPUs (AMD EPYC).", "searches for saddles and their ends with a learned potential, and not DFT (66 atoms): 10 s on one shared H100.", "rev-vdW-DF2 force constants of an adsorbate by finite differences in our DFT code (66 atoms): 732 s on 16 vCPUs (Intel Xeon)."]}